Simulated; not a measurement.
{"formula": "Ba2AgSi", "space_group": "Amm2", "property": "relaxed structure and formation energy", "method": {"name": "r²SCAN", "program": "dft", "known_error": "On alloys and other crystals with few anions or none in our tests, it missed measured formation enthalpies by 0.05 eV per atom and volumes by 1.5% on average. Its competing phases and elements may have used any of our builds. Put on one zero, their energies agreed within 0.13 meV per atom in nine of ten, but about one magnetic run in fifty ended in another state."}, "notes": ["A learned potential took the relaxation's first steps, and DFT finished it. No distortion of lower symmetry was looked for, except any that an order of spins or orbitals brings, so the crystal may be unstable against one.", "The hull is built from a list of measured and predicted phases of these elements, in the same method. Most of those were relaxed by a learned potential and then loosely by DFT, which in a few left the potential's cell as it was.", "In our tests the cohesive energies of 22 transition metals missed by 0.4 eV per atom on average, and a compound carries its elements' errors in proportion.", "The states at the Fermi level are averaged over about 0.1 eV.", "A label such as Ba1 counts that element's sites, in the structure's order.", "The formation energy is relative to bcc Ba, fcc Ag and diamond Si.", "Our list of phases has no other structure of this formula, so none was compared."], "caution": "Some of these results are doubtful; see the notes after them.", "values": {"formation_energy_eV_per_atom": -0.332, "energy_above_hull_meV_per_atom": 80, "cohesive_energy_eV_per_atom": 3.24, "band_gap_eV": 0.0, "states_at_fermi_level_per_eV_per_atom": 0.6, "unenhanced_sommerfeld_coefficient_mJ_per_K2_per_mol_of_atoms": 1.43, "density_g_per_cm3": 4.99, "volume_Å3_per_atom": 34.17, "magnetic_order": "ferromagnetic", "kind_of_order_is_decided_in_this_method": false, "net_moment_μB_per_formula_unit": 0.72, "dimensions_of_bonding": 3, "is_polar": true, "nearest_neighbours_Å": {"Ag–Si": 2.55, "Ba–Ag": 3.33, "Ba–Si": 3.37}, "neighbours": {"Ba1": "3 Ag (2 at 3.33 and 1 at 3.49 Å), 4 Si at 3.69 Å and 6 Ba (2 at 4.07 and 4 at 4.18 Å)", "Ba2": "3 Si (2 at 3.37 and 1 at 3.42 Å), 4 Ag at 3.71 Å and 6 Ba (2 at 4.07 and 4 at 4.18 Å)", "Ag": "2 Si at 2.55 Å (136° apart) and 7 Ba (2 at 3.33, 1 at 3.49 and 4 at 3.71 Å)", "Si": "2 Ag at 2.55 Å (136° apart) and 7 Ba (2 at 3.37, 1 at 3.42 and 4 at 3.69 Å)"}, "lowest_mixture_of_other_formulas": [{"formula": "Ba3Si2", "space_group": "P4_32_12", "share_of_atoms": 0.625, "formation_energy_eV_per_atom": -0.484, "structure_is_by_analogy": true}, {"formula": "BaAg2", "space_group": "P6/mmm", "share_of_atoms": 0.375, "formation_energy_eV_per_atom": -0.291, "structure_is_from": "the Materials Project"}], "energy_above_that_mixture_meV_per_atom": 80}, "structure": {"cell": {"a": 4.735, "b": 5.169, "c": 11.169}, "sites": [["Ba", "2a", 0, 0, 0], ["Ba", "2b", 0.5, 0, 0.2961], ["Ag", "2a", 0, 0, 0.688], ["Si", "2b", 0.5, 0, 0.6025]], "relaxed_in": "r²SCAN", "before_relaxation": {"source": "a calculated one from the Alexandria database", "space_group": "Amm2", "cell": {"a": 4.731, "b": 5.145, "c": 11.394}, "sites": [["Ba", "2a", 0, 0, 0], ["Ba", "2b", 0.5, 0, 0.2923], ["Ag", "2a", 0, 0, 0.689], ["Si", "2b", 0.5, 0, 0.5975]]}}, "notes_on_the_results": {"notes": ["The BaAg₂ in the mixture lies 7 meV per atom below a measured form, which is in space group Imma (COD 2009180).", "The magnetic order is undecided, since a rougher run with opposed spins, which are slight within the atomic spheres, ended near or below parallel spins and wasn't followed up. DFT often gives a metal weak moments that the real one lacks, so this one's may not be real."]}, "run_times": {"relaxation_and_ground_state": ["The learned potential PET-MAD, first guess at the structure, which DFT may not use (4 atoms): 13 s on 4 vCPUs (Intel Xeon).", "r²SCAN single point, 9 runs: from 10 s (4 atoms, 240 k-points, light settings) to 33 s (8 atoms, 120 k-points, spin-polarised, light settings) on 4 vCPUs (Intel Xeon), summing to 2.8 min.", "r²SCAN single point, 2 runs (8 atoms, spin-polarised, light settings): 18 s (128 k-points) and 37 s (144 k-points) on 16 vCPUs (Intel Xeon).", "r²SCAN relaxation, 5 runs (4 atoms): from 19 s (288 k-points, spin-polarised, 5 steps) to 1.8 min (1,512 k-points, spin-polarised, 4 steps) on 16 vCPUs (Intel Xeon), summing to 3.5 min.", "r²SCAN single point with band energies (4 atoms, 1,512 k-points, bands at 284 k-points, spin-polarised): 57 s on 16 vCPUs (Intel Xeon).", "Together these used 98 vCPU-minutes."]}}